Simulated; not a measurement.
{"formula": "Cs2NiP2S6", "space_group": "P2_1/c", "property": "phonon spectrum", "method": {"name": "harmonic phonons by finite displacements in r²SCAN+rVV10", "program": "The DFT code for the forces and phonopy 4.13 for the interpolation, with our own scripts for the force constants and sums", "known_error": "In our tests of r²SCAN on magnetic insulators, mostly with a U, the highest optical frequency at Γ, without any longitudinal shift, was typically 1% from the measured one and at worst 35% (17 crystals), and the entropy, which lacks the spins' part, up to 22% too low (4)."}, "notes": ["The force constants are from frozen waves at 8 distinct wavevectors, on a superlattice that is at least 11 Å across.", "The LO–TO splitting is from Born charges and ε∞ found by perturbation theory with PBEsol+U, on the crystal as relaxed in PBEsol+U, with a U of 6.2 eV on Ni, so the longitudinal modes and the highest frequency are less sure than the rest.", "The optical frequencies at Γ are without the shift of the longitudinal modes.", "The sums over the modes are given whether or not the crystal survives to each temperature, and leave out anharmonicity, thermal expansion and the spins' part.", "An instability between the calculated wavevectors could be missed, as could a weak one to a uniform strain.", "The Debye temperature is that of a Debye spectrum with the same mean frequency, and can lie far from the usual one, which rests on the sound waves.", "The dispersion's lines are in the reciprocal axes of the conventional cell, and run from Γ up to the wave that doubles the primitive cell. A point with * is interpolated, which is least sure for the lowest branches, and can make a real mode imaginary. At ζ = 0 the longitudinal modes have their shift for that direction.", "Wavevectors q are in the reciprocal axes of the conventional cell.", "The remaining notes are on the crystal's structure and ground state.", "Without a U, the gap in r²SCAN+rVV10 of a compound with moments on an open d shell can be several times too narrow.", "r²SCAN+rVV10 can choose the wrong magnetic order, or give one to a crystal that really has none."], "structure": {"cell": {"a": 5.913, "b": 12.642, "c": 9.361, "beta": 125.67}, "sites": [["Cs", "4e", 0.2935, 0.1722, 0.5298], ["Ni", "2a", 0, 0, 0], ["P", "4e", 0.3306, 0.539, 0.3783], ["S", "4e", 0.0196, 0.0689, 0.7619], ["S", "4e", 0.2068, 0.658, 0.4628], ["S", "4e", 0.4827, 0.0757, 0.2386]], "relaxed_in": "r²SCAN+rVV10", "starting_structure": "a measured one from the Crystallography Open Database"}, "values": {"has_imaginary_modes": false, "highest_frequency_cm-1": 648, "optical_frequencies_at_gamma_cm-1": [33, 41, 41, 46, 46, 50, 52, 53, 56, 65, 68, 68, 70, 74, 77, 78, 81, 109, 109, 110, 110, 137, 138, 140, 141, 144, 144, 172, 172, 177, 178, 186, 186, 187, 189, 218, 218, 219, 219, 223, 224, 243, 244, 245, 247, 272, 272, 275, 275, 396, 397, 455, 455, 565, 568, 569, 573, 590, 598, 599, 600, 612, 618], "highest_longitudinal_frequency_at_gamma_cm-1": 644, "frequencies_at_zone_boundary_cm-1": {"q = (0, 1/2, 0)": [21, 21, 23, 23, 40, 40, 46, 46, 50, 50, 55, 55, 59, 59, 69, 69, 78, 78, 88, 88, 110, 110, 110, 110, 138, 138, 140, 140, 144, 144, 172, 172, 177, 177, 186, 186, 188, 188, 218, 218, 219, 219, 224, 224, 244, 244, 246, 246, 272, 272, 275, 275, 397, 397, 456, 456, 567, 567, 570, 570, 598, 598, 601, 601, 615, 615], "q = (0, 0, 1/2)": [29, 29, 36, 36, 43, 43, 45, 45, 52, 52, 56, 56, 59, 59, 74, 74, 76, 76, 83, 83, 111, 111, 114, 114, 138, 138, 142, 142, 144, 144, 173, 173, 174, 174, 186, 186, 188, 188, 218, 218, 218, 218, 224, 224, 245, 245, 246, 246, 274, 274, 276, 276, 396, 396, 458, 458, 567, 567, 569, 569, 595, 595, 603, 603, 610, 610], "q = (0, 1/2, 1/2)": [29, 29, 32, 32, 41, 41, 47, 47, 50, 50, 58, 58, 66, 66, 68, 68, 78, 78, 82, 82, 111, 111, 114, 114, 139, 139, 142, 142, 144, 144, 173, 173, 174, 174, 186, 186, 188, 188, 218, 218, 218, 218, 224, 224, 245, 245, 246, 246, 274, 274, 275, 275, 396, 396, 458, 458, 567, 567, 569, 569, 595, 595, 604, 604, 610, 610], "q = (1/2, 0, 1/2)": [42, 42, 44, 44, 50, 50, 51, 51, 53, 53, 62, 62, 71, 71, 85, 85, 87, 87, 97, 97, 104, 104, 117, 117, 128, 128, 145, 145, 152, 152, 167, 167, 169, 169, 184, 184, 197, 197, 201, 201, 216, 216, 229, 229, 250, 250, 251, 251, 261, 261, 272, 272, 394, 394, 451, 451, 567, 567, 581, 581, 589, 589, 606, 606, 646, 646], "q = (1/2, 0, 0)": [42, 43, 45, 48, 48, 50, 50, 54, 55, 55, 61, 63, 74, 75, 87, 89, 93, 93, 95, 101, 105, 108, 116, 117, 129, 130, 144, 145, 152, 152, 167, 167, 167, 168, 182, 183, 198, 198, 199, 199, 216, 217, 227, 227, 250, 251, 251, 251, 261, 262, 271, 273, 393, 394, 451, 455, 567, 567, 579, 584, 584, 590, 609, 615, 636, 637], "q = (1/2, 1/2, 1/2)": [43, 43, 44, 44, 50, 50, 51, 51, 55, 55, 60, 60, 71, 71, 87, 87, 87, 87, 97, 97, 103, 103, 117, 117, 128, 128, 145, 145, 152, 152, 167, 167, 169, 169, 184, 184, 197, 197, 202, 202, 216, 216, 229, 229, 250, 250, 251, 251, 261, 261, 271, 271, 394, 394, 451, 451, 567, 567, 582, 582, 587, 587, 606, 606, 646, 646], "q = (1/2, 1/2, 0)": [43, 43, 46, 46, 49, 49, 52, 52, 57, 57, 61, 61, 74, 74, 87, 87, 93, 93, 98, 98, 107, 107, 117, 117, 130, 130, 144, 144, 152, 152, 167, 167, 168, 168, 183, 183, 198, 198, 199, 199, 216, 216, 227, 227, 250, 250, 252, 252, 262, 262, 272, 272, 394, 394, 453, 453, 567, 567, 582, 582, 586, 586, 613, 613, 636, 636]}, "dispersion_cm-1": {"(ζ, 0, 0)": {"ζ = 0": [0, 0, 0, 33, 41, 41, 46, 46, 50, 52, 53, 58, 66, 68, 69, 70, 76, 77, 79, 81, 109, 109, 111, 124, 137, 138, 140, 141, 144, 144, 172, 173, 177, 178, 186, 186, 187, 189, 218, 219, 219, 223, 223, 225, 244, 245, 246, 247, 271, 275, 275, 278, 396, 397, 455, 458, 565, 568, 569, 573, 590, 598, 600, 600, 618, 633], "ζ = 1/4*": [33, 34, 39, 43, 46, 47, 47, 49, 53, 54, 60, 64, 67, 68, 79, 80, 86, 88, 88, 92, 107, 109, 119, 122, 126, 129, 136, 137, 146, 146, 169, 170, 170, 170, 192, 193, 194, 195, 207, 208, 218, 220, 224, 225, 246, 247, 250, 250, 266, 268, 274, 277, 395, 395, 452, 456, 568, 568, 572, 575, 591, 594, 603, 607, 629, 634], "ζ = 1/2": [42, 43, 45, 48, 48, 50, 50, 54, 55, 55, 61, 63, 74, 75, 87, 89, 93, 93, 95, 101, 105, 108, 116, 117, 129, 130, 144, 145, 152, 152, 167, 167, 167, 168, 182, 183, 198, 198, 199, 199, 216, 217, 227, 227, 250, 251, 251, 251, 261, 262, 271, 273, 393, 394, 451, 455, 567, 567, 579, 584, 584, 590, 609, 615, 636, 637]}, "(0, ζ, 0)": {"ζ = 0": [0, 0, 0, 33, 41, 41, 46, 47, 50, 52, 53, 56, 65, 68, 68, 70, 74, 77, 81, 91, 109, 110, 110, 111, 137, 139, 140, 141, 144, 145, 172, 173, 177, 178, 186, 186, 187, 189, 218, 219, 219, 219, 224, 224, 243, 245, 245, 247, 272, 272, 275, 275, 396, 397, 455, 456, 565, 568, 569, 573, 598, 599, 600, 601, 612, 618], "ζ = 1/4*": [11, 12, 21, 30, 33, 46, 46, 47, 51, 52, 55, 56, 57, 64, 69, 70, 75, 80, 83, 90, 109, 110, 110, 110, 137, 138, 140, 141, 144, 145, 172, 173, 177, 177, 186, 187, 187, 189, 218, 219, 219, 219, 224, 224, 243, 245, 245, 246, 272, 272, 275, 275, 396, 397, 455, 456, 566, 568, 569, 572, 598, 599, 600, 601, 613, 617], "ζ = 1/2": [21, 21, 23, 23, 40, 40, 46, 46, 50, 50, 55, 55, 59, 59, 69, 69, 78, 78, 88, 88, 110, 110, 110, 110, 138, 138, 140, 140, 144, 144, 172, 172, 177, 177, 186, 186, 188, 188, 218, 218, 219, 219, 224, 224, 244, 244, 246, 246, 272, 272, 275, 275, 397, 397, 456, 456, 567, 567, 570, 570, 598, 598, 601, 601, 615, 615]}, "(0, 0, ζ)": {"ζ = 0": [0, 0, 0, 33, 41, 41, 46, 46, 50, 52, 53, 57, 66, 68, 70, 70, 77, 79, 81, 84, 109, 109, 111, 114, 137, 138, 140, 141, 144, 144, 172, 173, 177, 178, 186, 186, 187, 189, 218, 218, 219, 219, 223, 225, 244, 244, 245, 247, 271, 275, 275, 276, 396, 397, 455, 459, 565, 568, 569, 573, 590, 598, 600, 603, 612, 618], "ζ = 1/4*": [16, 19, 32, 37, 40, 42, 45, 47, 48, 50, 54, 57, 63, 67, 70, 71, 75, 80, 82, 82, 109, 111, 112, 113, 138, 138, 141, 141, 144, 144, 172, 173, 175, 176, 187, 187, 188, 188, 218, 218, 219, 219, 224, 225, 245, 245, 245, 247, 272, 275, 275, 276, 396, 397, 456, 459, 566, 568, 569, 571, 592, 598, 601, 603, 611, 615], "ζ = 1/2": [29, 29, 36, 36, 43, 43, 45, 45, 52, 52, 56, 56, 59, 59, 74, 74, 76, 76, 83, 83, 111, 111, 114, 114, 138, 138, 142, 142, 144, 144, 173, 173, 174, 174, 186, 186, 188, 188, 218, 218, 218, 218, 224, 224, 245, 245, 246, 246, 274, 274, 276, 276, 396, 396, 458, 458, 567, 567, 569, 569, 595, 595, 603, 603, 610, 610]}}, "density_of_states": {"bin_width_cm-1": 40, "percent_of_modes": [4, 20, 12, 10, 13, 8, 12, 0, 0, 3, 0, 3, 0, 0, 9, 5, 1]}, "mean_frequency_cm-1": 227, "mean_frequency_by_element_cm-1": {"Cs": 54, "Ni": 145, "P": 419, "S": 233}, "debye_temperature_of_the_mean_frequency_K": 435, "widest_gap_cm-1": 115, "branch_groups": [{"branches": 30, "range_cm-1": [0, 152], "kinetic_energy_percent": {"S": 43, "Cs": 40, "Ni": 11}}, {"branches": 14, "range_cm-1": [167, 229], "kinetic_energy_percent": {"S": 76, "Ni": 18}}, {"branches": 4, "range_cm-1": [243, 254], "kinetic_energy_percent": {"S": 82, "P": 17}}, {"branches": 4, "range_cm-1": [260, 278], "kinetic_energy_percent": {"S": 65, "P": 34}}, {"branches": 2, "range_cm-1": [393, 397], "kinetic_energy_percent": {"S": 79, "P": 21}}, {"branches": 2, "range_cm-1": [451, 460], "kinetic_energy_percent": {"S": 80, "P": 20}}, {"branches": 10, "range_cm-1": [565, 648], "kinetic_energy_percent": {"P": 64, "S": 35}}], "zero_point_energy_meV_per_atom": 42.1, "vibrational_free_energy_meV_per_atom": {"50 K": 41, "100 K": 36, "200 K": 16, "298 K": -13, "600 K": -144, "1000 K": -375}, "vibrational_entropy_J_per_K_mol_atoms": {"50 K": 5.4, "100 K": 13.0, "200 K": 24.7, "298 K": 32.9, "600 K": 49.1, "1000 K": 61.5}, "isochoric_heat_capacity_J_per_K_mol_atoms": {"50 K": 8.0, "100 K": 14.0, "200 K": 19.4, "298 K": 21.8, "600 K": 24.0, "1000 K": 24.6}, "isochoric_specific_heat_at_298_K_J_per_g_K": 0.414, "mean_on_site_force_constant_N_per_m": {"Cs": 26, "Ni": 88, "P": 396, "S": 147}, "rms_displacement_along_one_axis_at_298_K_Å": {"Cs": 0.158, "Ni": 0.126, "P": 0.111, "S": 0.133}, "rms_displacement_along_one_axis_at_0_K_Å": {"Cs": 0.051, "Ni": 0.051, "P": 0.048, "S": 0.059}, "rms_displacement_by_axis_at_298_K_Å": {"Cs": {"a": 0.167, "b": 0.147, "c": 0.156}, "Ni": {"a": 0.109, "b": 0.128, "c": 0.121}, "P": {"a": 0.101, "b": 0.115, "c": 0.113}, "S": {"a": 0.119, "b": 0.135, "c": 0.133}}}, "ground_state": {"method": "r²SCAN+rVV10", "program": "dft", "energy_above_hull_meV_per_atom": 0, "magnetic_order": "antiferromagnetic"}, "notes_on_the_results": {"notes": ["The zone's boundary is listed only where a wave doubles the cell. The softest mode there has 47% of its kinetic energy on Cs, 32% on S, 10% on Ni and 11% on P, and moves the atoms mostly along c.", "The forces are those of its calculated antiferromagnetic order at 0 K."]}, "run_times": {"this_property": ["r²SCAN+rVV10 single point, 159 runs (spin-polarised): from 31 s (44 atoms, 24 k-points) to 2.4 min (88 atoms, 12 k-points) on 16 vCPUs, summing to 3.9 h.", "PBEsol+U single point, 2 runs (44 atoms, spin-polarised): 13 s (8 k-points) and 41 s (45 k-points) on 16 vCPUs (AMD EPYC).", "PBEsol+U relaxation (44 atoms, 8 k-points, spin-polarised, 6 steps): 27 s on 16 vCPUs (AMD EPYC).", "PBEsol+U single point with band energies, 3 runs (44 atoms, 45 k-points, spin-polarised): from 47 s (bands at 11 k-points) to 89 s (bands at 41 k-points) on 16 vCPUs (AMD EPYC), summing to 3.1 min.", "PBEsol+U DFPT permittivity and Born charges with their ground state (44 atoms, 16 k-points, further k-points of its own for the field's response, spin-polarised): 3.4 min on 16 vCPUs (AMD EPYC).", "phonopy, phonon spectrum and thermal properties from given force constants (22 atoms): 5 s on 4 vCPUs (AMD EPYC).", "phonopy, phonon density of states from given force constants (22 atoms): 3 s on 4 vCPUs (AMD EPYC).", "phonopy, phonon dispersion from given force constants (22 atoms): 2 s on 4 vCPUs (AMD EPYC).", "Together these used 65 vCPU-hours."]}}